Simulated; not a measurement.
{"formula": "Co(CO3)(O2)", "space_group": "P1", "property": "lattice thermal conductivity", "of": {"temperature_K": 600}, "method": {"name": "the phonons' Boltzmann equation by relaxation times, with three-phonon and isotope scattering but none by spins, and wave-like tunnelling between branches, on forces from r²SCAN+U+rVV10", "program": "The DFT code and phono3py 4.13, with our own scripts for the force constants", "known_error": "In our tests near 300 K, some in PBEsol, crystals that were too anharmonic for this method or had imaginary modes came out at 0.3 to 4 times the measured value."}, "notes": ["The crystal is taken as perfectly ordered, and any mixing of its elements on one kind of site, as in a solid solution, would usually lower the conductivity, and greatly if their masses differ widely.", "The forces are those of the antiferromagnetic state that was calculated, at 0 K. Heat that the spins carry is left out, and so is their scattering of phonons. That scattering would lower the lattice's part, above all where the spins are disordered. In our test at 300 K, MnF₂, MnO and MnTe, and NiO and Fe₂O₃ with a U, came out at 0.7 to 1.4 times their measured conductivities, but Cr₂O₃ at 3.4 times.", "An element's sites are numbered in the order in which the structure lists them.", "Wavevectors q are in the reciprocal axes of the conventional cell.", "The remaining notes are on the crystal's structure and ground state.", "In our tests on oxides, the gap in r²SCAN with a U missed measured ones by 0.5 eV on average, and was about as often too wide as too narrow.", "r²SCAN+U+rVV10 can choose the wrong magnetic order, or give one to a crystal that really has none."], "caution": "Some of these results are doubtful; see the notes after them.", "values": {"conductivity_W_per_m_K": null}, "structure": {"cell": {"a": 3.177, "b": 4.594, "c": 5.977, "alpha": 79.25, "beta": 81.89, "gamma": 87.46}, "sites": [["Co", "1a", 0, 0, 0], ["C", "1a", 0.5855, 0.4389, 0.0604], ["O", "1a", 0.0467, 0.737, 0.5176], ["O", "1a", 0.1498, 0.9394, 0.6002], ["O", "1a", 0.5044, 0.721, 0.0496], ["O", "1a", 0.4947, 0.3068, 0.899], ["O", "1a", 0.7872, 0.2949, 0.2134]], "relaxed_in": "r²SCAN+U+rVV10 (U = 2.3 eV on Co)", "starting_structure": "a calculated one from the Alexandria database"}, "ground_state": {"method": "r²SCAN+U+rVV10", "program": "dft", "energy_above_hull_meV_per_atom": 135, "magnetic_order": "antiferromagnetic"}, "notes_on_the_results": {"notes": ["Those differ slightly, which adds to the error of any difference between the runs, and can by itself fail a check.", "The conductivity isn't settled, since the fitted force constants give imaginary phonons, among them one of 60i cm⁻¹ at q = (1/6, 1/6, 1/3) (in the Brillouin zone of P1), with 87% of its kinetic energy on O (32% on O1 and 31% on O2). That may be the fit's error or a real instability.", "With the imaginary modes simply left out, phono3py gives 3.1 W/(m K) at 600 K, as a mean over directions, with principal values from 0.71 to 7.0. That is by relaxation times and tunnelling, and without four-phonon scattering. It may be far off, and counts as no value. In our test in DFT, five real crystals with modes of up to 110i cm⁻¹ came out at 0.3 to 1.9 times their measured conductivities.", "A separate calculation of its harmonic spectrum, by frozen waves, found no imaginary mode at its own wavevectors.", "The remaining notes are on the crystal's structure and ground state.", "The crystal holds O₂ or O₃ units that are hardly reduced. They gain from oxygen's fitted energy without having reacted, so it looks more stable than it is."]}, "run_times": {"this_property": ["Drawing of randomly displaced supercells: 2 s on 4 vCPUs (AMD EPYC).", "r²SCAN+U+rVV10 single point, 145 runs (spin-polarised): from 10 s (42 atoms, 8 k-points) to 48 s (56 atoms, 2×2×2 k-mesh) on 16 vCPUs, summing to 56 min.", "r²SCAN+U+rVV10 single point (56 atoms, 2×2×2 k-mesh, spin-polarised): 2.8 min on 16 vCPUs (AMD EPYC).", "PBEsol+U single point, 4 runs (14 atoms, spin-polarised): from 8 s (32 k-points, light settings) to 21 s (63 k-points) on 4 vCPUs (AMD EPYC), summing to 53 s.", "PBEsol+U search for the lowest filling of the orbitals, 2 runs (14 atoms, spin-polarised, light settings): 5 s (16 k-points) and 39 s (20 k-points) on 4 vCPUs.", "PBEsol+U relaxation, 3 runs (14 atoms, spin-polarised): from 10 s (60 k-points, 2 steps) to 53 s (63 k-points, 18 steps) on 16 vCPUs (AMD EPYC), summing to 87 s.", "PBEsol+U single point with band energies, 2 runs (14 atoms, 216 k-points, spin-polarised): 17 s (bands at 46 k-points) and 23 s (bands at 187 k-points) on 16 vCPUs (AMD EPYC).", "PBEsol+U DFPT permittivity and Born charges with their ground state (14 atoms, 96 k-points, 256-point k-mesh for the field's response in a reduced basis, 576-point k-mesh for the sum of the electric susceptibility, spin-polarised): 4.4 min on 16 vCPUs (AMD EPYC).", "phono3py, harmonic phonons, after a fit of force constants to given forces (7 atoms, 1,683 q-points): 3.5 min on 16 vCPUs (Intel Xeon).", "phono3py, phonon Boltzmann transport by relaxation times with three-phonon scattering, after a fit of force constants to given forces (7 atoms, 1,683 q-points): 7.8 min on 16 vCPUs (Intel Xeon).", "Together these used 20 vCPU-hours."]}}